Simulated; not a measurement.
{"formula": "KIO3", "space_group": "R3m", "property": "relaxed structure and ground state", "method": {"name": "r²SCAN", "program": "dft", "spin_orbit_shift_from": {"band gap": "r²SCAN+SOC", "formation energy": "r²SCAN+SOC"}, "in_general": "The crystal is relaxed with density functional theory in a plane-wave PAW code, using r²SCAN, a meta-GGA functional, with spin. DFT starts from a learned potential's guess (PET-MAD or PET-OMat) where that lies near the starting structure, and from the starting structure too where the guess goes far. A few collinear magnetic orders are tried wherever a moment survives, and the relaxation keeps the starting symmetry unless such an order lowers it. All this is at 0 K, for perfectly ordered crystals, without zero-point energy, spin–orbit coupling, a Hubbard U or long-range dispersion forces.", "caveats": ["At room temperature the crystal is triclinic, so a measurement may be of that form and not of this one."]}, "structure": {"cell": {"a": 6.241, "c": 7.949}, "sites": [["K", "3a", 0, 0, 0], ["I", "3a", 0, 0, 0.5044], ["O", "9b", 0.1484, 0.8516, 0.3964]], "relaxed_in": "r²SCAN", "starting_structure": "a calculated one from the Materials Project", "before_relaxation": {"space_group": "R3m", "cell": {"a": 6.203, "c": 7.864}, "sites": [["K", "3a", 0, 0, 0], ["I", "3a", 0, 0, 0.4985], ["O", "9b", 0.1488, 0.8512, 0.3883]]}}, "values": {"volume_Å3_per_atom": 17.87, "density_g_per_cm3": 3.98, "formation_energy_eV_per_atom": -0.986, "cohesive_energy_eV_per_atom": 3.11, "band_gap_eV": 2.93, "least_direct_gap_eV": 2.93, "formation_energy_with_spin_orbit_eV_per_atom": -0.974, "band_gap_with_spin_orbit_eV": 2.7, "magnetic_order": "none"}, "notes_on_the_results": {"notes": ["Relaxed KIO₃: space group R3m, 5 atoms in the primitive cell, 17.87 Å³ per atom, 3.98 g/cm³", "Neighbours: K has 12 O (3 at 2.93, 6 at 3.17 and 3 at 3.54 Å) [KO₁₂ cuboctahedron]. I has 3 O at 1.82 Å [IO₃ trigonal pyramid]. O has 1 I at 1.82 Å and 4 K (1 at 2.93, 2 at 3.17 and 1 at 3.54 Å). The shortest K–I distance is 3.83 Å.", "Formation energy: −0.986 eV per atom, from bcc K (space group Im-3m), solid I₂ (space group Cmce) and O₂ molecules.", "Magnetism: no moments survive from a start with parallel spins.", "Band gap (r²SCAN): 2.93 eV, direct, at the zone-boundary point k = (0, 0, 1.5). Here k is in the reciprocal axes of the conventional cell.", "Band gap in r²SCAN, with spin–orbit coupling: 2.70 eV, against 2.93 eV without it. With it the gap is direct, or nearly so.", "In r²SCAN the coupling raises the formation energy by 0.012 eV per atom, to −0.974."]}, "run_times": {"this_calculation": ["r²SCAN single point, 3 runs (5 atoms): from 3 s (80 k-points) to 6 s (108 k-points, spin-polarised) on 4 vCPUs (AMD EPYC), summing to 13 s.", "r²SCAN relaxation (5 atoms, 108 k-points, 8 steps): 11 s on 4 vCPUs (AMD EPYC).", "r²SCAN single point with band energies, 2 runs (5 atoms, 108 k-points): 4 s (bands at 10 k-points) and 7 s (bands at 102 k-points) on 4 vCPUs (AMD EPYC).", "r²SCAN+SOC single point with band energies (5 atoms, 80 k-points, bands at 8 k-points): 11 s on 4 vCPUs (AMD EPYC).", "r²SCAN+SOC single point with band energies (5 atoms, 80 k-points, with a search for the band edges over many further k-points): 9 s on 16 vCPUs (AMD EPYC).", "Together these used 5.5 vCPU-minutes."]}}